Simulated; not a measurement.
{"formula": "Cs2NaMoCl6", "space_group": "Fm-3m", "property": "relaxed structure and formation energy", "method": {"name": "r²SCAN+U+rVV10 (U = 2.7 eV on Mo)", "program": "dft", "known_error": "On oxides and halides with a U in our tests, it missed measured formation enthalpies by 0.03 eV per atom and volumes by 2% on average. Its competing phases and elements may have used any of our builds. Put on one zero, their energies agreed within 0.13 meV per atom in nine of ten, but about one magnetic run in fifty ended in another state."}, "notes": ["A learned potential took the relaxation's first steps, and DFT finished it. No distortion of lower symmetry was looked for, except any that an order of spins or orbitals brings, so the crystal may be unstable against one.", "The hull is built from a list of measured and predicted phases of these elements, in the same method. Most of those were relaxed by a learned potential and then loosely by DFT, which in a few left the potential's cell as it was.", "The energies of the metals with a U, and of O₂, F₂ and Cl₂, each have a shift that is fitted to measured formation enthalpies.", "The formation energy is relative to bcc Cs, bcc Na, Mo's fitted energy and Cl₂'s fitted energy.", "Our list of phases has no other structure of this formula, so none was compared.", "The relaxed crystal is itself among the listed phases, one from the Materials Project.", "Its gap is called direct or indirect in the zone of the magnetic cell, which is twice as large as the crystal's primitive cell and folds its bands.", "r²SCAN+U+rVV10 can choose the wrong magnetic order, or give one to a crystal that really has none."], "caution": "Some of these results are doubtful; see the notes after them.", "structure": {"cell": {"a": 10.371}, "sites": [["Cs", "8c", 0.25, 0.25, 0.25], ["Na", "4a", 0, 0, 0], ["Mo", "4b", 0.5, 0.5, 0.5], ["Cl", "24e", 0.2618, 0, 0]], "relaxed_in": "r²SCAN+U+rVV10 (U = 2.7 eV on Mo)", "before_relaxation": {"source": "a calculated one from the Materials Project", "space_group": "Fm-3m", "cell": {"a": 10.609}, "sites": [["Cs", "8c", 0.25, 0.25, 0.25], ["Na", "4a", 0, 0, 0], ["Mo", "4b", 0.5, 0.5, 0.5], ["Cl", "24e", 0.2669, 0, 0]]}}, "values": {"formation_energy_eV_per_atom": -1.953, "energy_above_hull_meV_per_atom": 0, "band_gap_eV": 3.5, "gap_is_direct": true, "least_direct_gap_eV": 3.5, "density_g_per_cm3": 3.56, "volume_Å3_per_atom": 27.89, "magnetic_order": "antiferromagnetic", "kind_of_order_is_decided_in_this_method": true, "net_moment_μB_per_formula_unit": 0.0, "dimensions_of_bonding": 3, "is_polar": false, "nearest_neighbours_Å": {"Mo–Cl": 2.47, "Na–Cl": 2.72, "Cs–Cl": 3.67}, "neighbours": {"Cs": "12 Cl at 3.67 Å [CsCl₁₂ cuboctahedron]", "Na": "6 Cl at 2.72 Å [NaCl₆ octahedron]", "Mo": "6 Cl at 2.47 Å [MoCl₆ octahedron]", "Cl": "1 Mo at 2.47 Å, 1 Na at 2.72 Å and 4 Cs at 3.67 Å"}, "lowest_mixture_of_other_formulas": [{"formula": "Cs3Mo2Cl9", "space_group": "P6_3/mmc", "share_of_atoms": 0.7, "formation_energy_eV_per_atom": -1.822, "structure_is_from": "the Materials Project"}, {"formula": "NaCl", "space_group": "Fm-3m", "share_of_atoms": 0.2, "formation_energy_eV_per_atom": -2.091, "structure_is_from": "the Materials Project"}, {"formula": "CsCl", "space_group": "Pm-3m", "share_of_atoms": 0.1, "formation_energy_eV_per_atom": -2.285, "structure_is_from": "the Materials Project"}], "energy_above_that_mixture_meV_per_atom": -31}, "notes_on_the_results": {"notes": ["Through its 6 Cl, Na shares corners with 6 Mo. Through its 6 Cl, Mo shares corners with 6 Na. That count leaves out Cs.", "Occupations of the d shells' natural orbitals, out of 1 for each spin, with U = 2.7 eV on Mo: Mo, majority 0.99 × 3, 0.34 × 2 and minority 0.28 × 2, 0.10 × 3.", "The gap in r²SCAN+U+rVV10 may be too narrow, but a U on Mo or W can also open a gap in a crystal that is really a metal."]}, "run_times": {"relaxation_and_ground_state": ["The learned potential PET-MAD, first guess at the structure, which DFT may not use (10 atoms): 11 s on 4 vCPUs (AMD EPYC).", "r²SCAN+U+rVV10 single point, 4 runs (10 atoms, spin-polarised): from 7 s (3×3×3 k-mesh) to 16 s (5×5×5 k-mesh) on 4 vCPUs, summing to 42 s.", "r²SCAN+U+rVV10 relaxation (10 atoms, 3×3×3 k-mesh, spin-polarised, 5 steps): 19 s on 4 vCPUs (AMD EPYC).", "r²SCAN+U+rVV10 single point (10 atoms, 3×3×3 k-mesh, light settings): 11 s on 4 vCPUs (Intel Xeon Platinum 8259CL).", "r²SCAN+U+rVV10 single point, 2 runs (spin-polarised, light settings): 11 s (10 atoms, 4×4×4 k-mesh) and 20 s (20 atoms, 32 k-points) on 4 vCPUs (Intel Xeon).", "r²SCAN+U+rVV10 single point, 2 runs (20 atoms, spin-polarised): 5 s (32 k-points, light settings) and 14 s (108 k-points) on 16 vCPUs (AMD EPYC).", "r²SCAN+U+rVV10 single point with band energies, 2 runs (20 atoms, 108 k-points, spin-polarised): 27 s (bands at 3 k-points) and 61 s (bands at 29 k-points) on 4 vCPUs (Intel Xeon 6975P-C).", "Together these used 19 vCPU-minutes."]}}